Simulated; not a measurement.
{"formula": "CaTi2S4", "space_group": "C2/m", "property": "magnetic ground state among collinear orders", "method": {"name": "r²SCAN", "program": "dft", "known_error": "On metals with no moment on V to Ni or in an f shell in our tests, it told rightly whether a magnet has a net moment or is an antiferromagnet in 4 of 7, gave moments to 7 of 18 that have no magnetic order, and made weak magnets' moments several times too large. Its competing phases and elements may have used any of our builds. Put on one zero, their energies agreed within 0.13 meV per atom in nine of ten, but about one magnetic run in fifty ended in another state."}, "notes": ["The moments are spins alone, and a site's is that within a sphere whose radius is about 0.4 of its atom's shortest bond.", "The polarisation is averaged over about 0.1 eV.", "Without a U, r²SCAN can turn an insulating sulfide or selenide with moments into a metal, as r²SCAN did GaV₄S₈ in our tests, though most such metals had no gap in HSE06 either.", "r²SCAN can give a metal moments that are too large, or that the real one lacks, and can choose the wrong order."], "caution": "Some of these results are doubtful; see the notes after them.", "structure": {"cell": {"a": 14.177, "b": 3.594, "c": 6.061, "beta": 111.67}, "sites": [["Ca", "2a", 0, 0, 0], ["Ti", "4i", 0.2578, 0, 0.2872], ["S", "4i", 0.1344, 0, 0.4808], ["S", "4i", 0.3487, 0, -0.0038]], "relaxed_in": "r²SCAN", "starting_structure": "a calculated one from the Materials Project"}, "values": {"magnetic_order": "ferromagnetic", "kind_of_order_is_decided_in_this_method": false, "net_moment_μB_per_formula_unit": 2.0, "magnetisation_T": 0.16, "site_moments_μB": {"Ti": 0.74}, "spin_polarisation_at_fermi_level_percent": 99, "whole_band_gap_of_the_insulating_spin_eV": 1.4, "list_of_orders": [{"order": "parallel spins", "energy_meV_per_magnetic_atom": 0}, {"order": "spins opposed in none of the Ti–Ti pairs at 3.22 Å, none at 3.85 Å and 1/3 at 6.38 Å", "energy_meV_per_magnetic_atom": 3.9}, {"order": "spins opposed in none of the Ti–Ti pairs at 3.22 Å, all at 3.85 Å and all at 6.38 Å", "energy_meV_per_magnetic_atom": 4.4}, {"order": "spins opposed in none of the Ti–Ti pairs at 3.22 Å, all at 3.85 Å and 2/3 at 6.38 Å", "energy_meV_per_magnetic_atom": 4.8}, {"order": "spins opposed in all of the Ti–Ti pairs at 3.22 Å, none at 3.85 Å and none at 6.38 Å (0.4 μB on Ti)", "energy_meV_per_magnetic_atom": 99}]}, "ground_state": {"method": "r²SCAN", "program": "dft", "energy_above_hull_meV_per_atom": 56}, "notes_on_the_results": {"notes": ["By their coarse meshes of k-points, the list's energies can be several meV off.", "The magnetic order is undecided, since the lowest states are too close to rank with confidence. One of them has opposed spins and no net moment, and the values are for another.", "This is the lowest state found from 14 collinear starts. The list's distances and energies, per Ti, are from rougher runs with fewer k-points, on the structure relaxed from parallel spins. With the two compared states relaxed and with the full k-points, the best other state (spins opposed in none of the pairs at 3.22 Å, all at 3.85 Å and all at 6.38 Å) lies 2.7 meV per Ti higher. The list leaves out further states, from +29 up.", "It is a half-metal, with its gap in the minority spin."]}}